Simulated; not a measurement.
{"formula": "La6Ni6P17", "space_group": "I-43m", "property": "orbital make-up of the electronic states", "method": {"name": "r²SCAN, with Löwdin's projections of the states", "program": "our DFT code", "known_error": "In our tests on 61 crystals, our DFT code and VASP agreed within 0.05 eV on a centre and 1 point on a share nine times in ten, but another choice of orbitals often changes a share by 10 to 60% of itself, and typically moves a centre by 0.1 eV, or by 0.3 for an early metal's d and 0.7 for a metal's p."}, "notes": ["Our DFT code projects the states on free atoms' orbitals, made orthogonal by Löwdin's method, and our own script averages over energy, so counts and shares are approximate.", "A shell's centre is the mean energy of the middle 80% of its filled states, over all its element's atoms, and its marks are the means around their 10% and 90% points. Its count includes its share of the bonds, so a formally empty shell has one too.", "Energies are from the Fermi level, and states are counted down to −12 eV, or −17 for La 5d and P 3p. A shell may have gaps between its marks, so its centre is a mean and needn't be a level. Weight in a distant band can pull a mark far out, and the centre too.", "Densities of states are of both spins, and are converged to about 5%, except beside narrow peaks and in dips. Those at the Fermi level are averaged over about 0.1 eV, so beside a steep edge they take in its tail.", "The rest of the states lies in shells that aren't named, such as most elements' outer s, or in no orbital, as between the atoms. Most metals' empty p shells aren't projected on, so their neighbours' counts and shares take in part of that weight.", "The d shell of La is wide enough to take in part of the neighbours' states, so its weight in the filled states and at the Fermi level can be too high.", "The f shell of La is empty in the free atom, so its count is mixed in from other states, and its weight in the filled states and at the Fermi level depends much on the projection."], "values": {"filled_shells": {"La 5d": {"electrons_per_atom": 2.0, "centre_eV": -3.21, "lower_mark_eV": null, "upper_mark_eV": -0.7}, "La 4f": {"electrons_per_atom": 0.2, "centre_eV": -1.87, "lower_mark_eV": -5.7, "upper_mark_eV": -0.4}, "Ni 3d": {"electrons_per_atom": 8.8, "centre_eV": -2.37, "lower_mark_eV": -4.2, "upper_mark_eV": -1.1}, "P 3p": {"electrons_per_atom": 3.6, "centre_eV": -3.84, "lower_mark_eV": -8.2, "upper_mark_eV": -1.2}}, "states_at_the_fermi_level_per_eV_per_atom": 0.21, "mean_states_per_eV_per_atom_in_ranges_from_the_fermi_level": {"−1.5 to 0 eV": 0.54, "−0.3 to 0 eV": 0.23, "0 to 0.3 eV": 0.15, "0 to 1.5 eV": 0.23}, "shares_at_the_fermi_level_percent": {"Ni 3d": 31, "La 5d": 28, "P 3p": 26, "La 4f": 3, "the rest": 12}, "states_at_the_fermi_level_per_eV_per_atom_of_its_element": {"La 5d": 0.29, "La 4f": 0.03, "Ni 3d": 0.32, "P 3p": 0.096}}, "structure": {"cell": {"a": 10.195}, "sites": [["La", "12e", 0.2896, 0, 0], ["Ni", "12d", 0.25, 0.5, 0], ["P", "2a", 0, 0, 0], ["P", "8c", 0.2151, 0.2151, 0.2151], ["P", "24g", 0.1992, 0.1992, 0.4327]], "relaxed_in": "r²SCAN", "starting_structure": "a calculated one from the Materials Project"}, "ground_state": {"method": "r²SCAN", "program": "our DFT code", "energy_above_hull_meV_per_atom": 0, "magnetic_order": "none"}, "notes_on_the_results": {"notes": ["Part of La 5d lies far down, among the s bands, which pull its lower mark down to −9.8 eV, so that isn't given as a value.", "Within 1.5 eV of the Fermi level the density of states, per eV and atom and averaged over about 0.1 eV, is highest (1.05) at −1.20 eV. It stays above half of that from −2.88 to −0.98 eV. Within 1.5 eV of the Fermi level it is lowest (0.12) at +0.70 eV."]}, "run_times": {"this_property": ["Our DFT code, r²SCAN single point with density of states (29 atoms, 5×5×5 k-mesh, 9×9×9 k-mesh for the density of states): 62 s on 16 vCPUs (AMD EPYC)."]}}